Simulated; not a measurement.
{"formula": "Au3In2Sn2", "space_group": "C2/m", "property": "Mössbauer parameters", "of": {"nucleus": "119Sn"}, "method": {"name": "r²SCAN", "program": "dft", "known_error": "In our tests its isomer shifts missed 27 measured ones by 0.12 mm/s on average, and its splittings were typically a quarter off, and too large for tin(II)."}, "notes": ["The parameters are for atoms at rest. Velocities are for the γ ray of 23.87 keV. The splitting has the sign of eQVzz, for the excited level's tabulated quadrupole moment Q of −132 mb (Stone, IAEA, INDC(NDS)-0833, 2021).", "The isomer shift is against CaSnO₃ or SnO₂, from the density at the nucleus by a straight line that is fitted to the measured shifts of 27 sites. How well it ranks similar crystals hasn't been tested.", "Spin–orbit coupling is left out, which can move the gradients at and beside Au, In and Sn. In our tests it moved some heavy elements' by next to nothing, and Bi's in Bi₂Se₃ by over half."], "values": {"sites": {"Sn": {"isomer_shift_mm_per_s": 2.4, "quadrupole_splitting_mm_per_s": -0.92, "Vzz_1e21_V_per_m2": 11.1, "asymmetry": 0.09, "Vzz_axis": "at 71° to its shortest bond (to Au)"}}}, "structure": {"cell": {"a": 13.158, "b": 4.295, "c": 6.753, "beta": 118.8}, "sites": [["Au", "2a", 0, 0, 0], ["Au", "4i", 0.2529, 0, 0.2717], ["In", "4i", 0.1083, 0, 0.4818], ["Sn", "4i", 0.373, 0, 0.0342]], "relaxed_in": "r²SCAN", "starting_structure": "a calculated one from the Alexandria database"}, "ground_state": {"method": "r²SCAN", "program": "dft", "energy_above_hull_meV_per_atom": 60, "magnetic_order": "none"}, "notes_on_the_results": {"notes": ["By Löwdin's projections, Sn's valence shell holds 1.67 s and 2.52 p electrons, of which the p orbital along the axis of Vzz holds 0.74 electrons, and the two across it 0.89 each on average. These counts move charge from anions to cations, so they compare only between sites with like neighbours, and to about 0.03 electron. In our tests an imbalance of under 0.2 electron followed the gradient poorly. In a few test crystals an s electron was worth about +3.6 mm/s of shift, and a p electron −0.4."]}, "run_times": {"this_property": ["r²SCAN single point with electric field gradients, 2 runs (7 atoms): 9 s (1,250 k-points) and 32 s (2,400 k-points) on 16 vCPUs.", "r²SCAN single point (7 atoms, 576 k-points): 21 s on 16 vCPUs (Intel Xeon).", "Together these used 17 vCPU-minutes."]}}